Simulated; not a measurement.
{"formula": "InGa7O12", "space_group": "P-1", "property": "shifts of the vibrations at Γ with pressure", "method": {"name": "harmonic modes at Γ, from force constants by perturbation theory in r²SCAN, in cells with 2% less and more volume, with the shape and atoms relaxed", "program": "The DFT code, with our own scripts for the modes and their slopes", "known_error": "In our tests on 14 insulators without moments, half of 62 measured slopes, all under 10 cm⁻¹ per GPa, were met within 0.4, and nine in ten within 1.1."}, "notes": ["A Grüneisen parameter is −d ln ν/d ln V, and a slope is that times the frequency over the bulk modulus, both at zero pressure and 0 K.", "In our tests, two codes' Grüneisen parameters differed by up to 0.15 for lines above 170 cm⁻¹, and mostly by up to 0.4 for those from 90 to 150, and none under 90 was compared. For a line near 90 cm⁻¹ that pressure softens fast, they were −5.9 and −4.4.", "Polar modes are taken at their transverse frequencies.", "The cell's angles change too, so the axes' changes needn't add up to the volume's.", "The remaining notes are on the crystal's structure and ground state.", "The gap in r²SCAN is typically 20 to 30% too narrow, by our tests."], "values": {"highest_mode_slope_cm-1_per_GPa": 5.2, "highest_mode_gruneisen_parameter": 1.17, "least_gruneisen_parameter_of_modes_from_50_cm-1": -0.95, "modes": [{"frequency_cm-1": 90, "symmetry": "Ag", "allowed_in": "Raman", "gruneisen_parameter": -0.2, "slope_cm-1_per_GPa": -0.1, "kinetic_energy_and_motion": "In 52%, Ga 39%"}, {"frequency_cm-1": 110, "symmetry": "Ag", "allowed_in": "Raman", "gruneisen_parameter": -0.9, "slope_cm-1_per_GPa": -0.6, "kinetic_energy_and_motion": "Ga 82%, O 15%"}, {"frequency_cm-1": 114, "symmetry": "Au", "allowed_in": "infrared", "gruneisen_parameter": -0.1, "slope_cm-1_per_GPa": -0.1, "kinetic_energy_and_motion": "Ga 52%, In 37%"}, {"frequency_cm-1": 120, "symmetry": "Ag", "allowed_in": "Raman", "gruneisen_parameter": 0.1, "slope_cm-1_per_GPa": 0.1, "kinetic_energy_and_motion": "Ga 47%, In 44%"}, {"frequency_cm-1": 125, "symmetry": "Ag", "allowed_in": "Raman", "gruneisen_parameter": 0.3, "slope_cm-1_per_GPa": 0.2, "kinetic_energy_and_motion": "Ga 67%, In 20%"}, {"frequency_cm-1": 131, "symmetry": "Au", "allowed_in": "infrared", "gruneisen_parameter": 0.7, "slope_cm-1_per_GPa": 0.5, "kinetic_energy_and_motion": "Ga 73%"}, {"frequency_cm-1": 132, "symmetry": "Ag", "allowed_in": "Raman", "gruneisen_parameter": 0.7, "slope_cm-1_per_GPa": 0.5, "kinetic_energy_and_motion": "Ga 50%, In 40%"}, {"frequency_cm-1": 135, "symmetry": "Ag", "allowed_in": "Raman", "gruneisen_parameter": 1.3, "slope_cm-1_per_GPa": 1.0, "kinetic_energy_and_motion": "Ga 73%"}, {"frequency_cm-1": 137, "symmetry": "Au", "allowed_in": "infrared", "gruneisen_parameter": 0.1, "slope_cm-1_per_GPa": 0.1, "kinetic_energy_and_motion": "Ga 79%, O 15%"}, {"frequency_cm-1": 144, "symmetry": "Au", "allowed_in": "infrared", "gruneisen_parameter": 0.0, "slope_cm-1_per_GPa": 0.0, "kinetic_energy_and_motion": "Ga 56%, In 22%, O 22%"}, {"frequency_cm-1": 145, "symmetry": "Ag", "allowed_in": "Raman", "gruneisen_parameter": 0.5, "slope_cm-1_per_GPa": 0.4, "kinetic_energy_and_motion": "Ga 83%"}, {"frequency_cm-1": 146, "symmetry": "Au", "allowed_in": "infrared", "gruneisen_parameter": 0.2, "slope_cm-1_per_GPa": 0.2, "kinetic_energy_and_motion": "Ga 62%, In 24%"}, {"frequency_cm-1": 150, "symmetry": "Au", "allowed_in": "infrared", "gruneisen_parameter": 0.4, "slope_cm-1_per_GPa": 0.3, "kinetic_energy_and_motion": "Ga 61%, O 25%"}, {"frequency_cm-1": 151, "symmetry": "Ag", "allowed_in": "Raman", "gruneisen_parameter": 0.6, "slope_cm-1_per_GPa": 0.6, "kinetic_energy_and_motion": "Ga 64%, O 34%"}, {"frequency_cm-1": 153, "symmetry": "Au", "allowed_in": "infrared", "gruneisen_parameter": 1.1, "slope_cm-1_per_GPa": 1.0, "kinetic_energy_and_motion": "Ga 79%"}, {"frequency_cm-1": 154, "symmetry": "Ag", "allowed_in": "Raman", "gruneisen_parameter": 0.9, "slope_cm-1_per_GPa": 0.8, "kinetic_energy_and_motion": "Ga 77%, O 15%"}, {"frequency_cm-1": 159, "symmetry": "Ag", "allowed_in": "Raman", "gruneisen_parameter": 1.1, "slope_cm-1_per_GPa": 1.0, "kinetic_energy_and_motion": "Ga 83%"}, {"frequency_cm-1": 165, "symmetry": "Au", "allowed_in": "infrared", "gruneisen_parameter": 0.5, "slope_cm-1_per_GPa": 0.5, "kinetic_energy_and_motion": "Ga 56%, O 23%, In 21%"}, {"frequency_cm-1": 169, "symmetry": "Ag", "allowed_in": "Raman", "gruneisen_parameter": 1.0, "slope_cm-1_per_GPa": 1.0, "kinetic_energy_and_motion": "Ga 89%"}, {"frequency_cm-1": 171, "symmetry": "Ag", "allowed_in": "Raman", "gruneisen_parameter": 1.0, "slope_cm-1_per_GPa": 1.0, "kinetic_energy_and_motion": "Ga 77%"}, {"frequency_cm-1": 174, "symmetry": "Au", "allowed_in": "infrared", "gruneisen_parameter": 0.69, "slope_cm-1_per_GPa": 0.7, "kinetic_energy_and_motion": "Ga 78%, O 17%"}, {"frequency_cm-1": 177, "symmetry": "Au", "allowed_in": "infrared", "gruneisen_parameter": 0.74, "slope_cm-1_per_GPa": 0.8, "kinetic_energy_and_motion": "Ga 69%, O 16%, In 15%"}, {"frequency_cm-1": 180, "symmetry": "Ag", "allowed_in": "Raman", "gruneisen_parameter": 0.65, "slope_cm-1_per_GPa": 0.7, "kinetic_energy_and_motion": "Ga 79%, O 21%"}, {"frequency_cm-1": 191, "symmetry": "Ag", "allowed_in": "Raman", "gruneisen_parameter": 0.74, "slope_cm-1_per_GPa": 0.8, "kinetic_energy_and_motion": "O 47%, Ga 47%"}, {"frequency_cm-1": 192, "symmetry": "Au", "allowed_in": "infrared", "gruneisen_parameter": 1.17, "slope_cm-1_per_GPa": 1.3, "kinetic_energy_and_motion": "Ga 75%, O 21%"}, {"frequency_cm-1": 194, "symmetry": "Ag", "allowed_in": "Raman", "gruneisen_parameter": 1.06, "slope_cm-1_per_GPa": 1.2, "kinetic_energy_and_motion": "Ga 73%, O 25%"}, {"frequency_cm-1": 196, "symmetry": "Au", "allowed_in": "infrared", "gruneisen_parameter": -0.48, "slope_cm-1_per_GPa": -0.5, "kinetic_energy_and_motion": "O 65%, Ga 33%"}, {"frequency_cm-1": 205, "symmetry": "Ag", "allowed_in": "Raman", "gruneisen_parameter": 0.59, "slope_cm-1_per_GPa": 0.7, "kinetic_energy_and_motion": "Ga 84%"}, {"frequency_cm-1": 207, "symmetry": "Au", "allowed_in": "infrared", "gruneisen_parameter": 0.89, "slope_cm-1_per_GPa": 1.1, "kinetic_energy_and_motion": "Ga 77%, O 17%"}, {"frequency_cm-1": 209, "symmetry": "Ag", "allowed_in": "Raman", "gruneisen_parameter": 0.68, "slope_cm-1_per_GPa": 0.8, "kinetic_energy_and_motion": "Ga 73%, O 20%"}, {"frequency_cm-1": 216, "symmetry": "Au", "allowed_in": "infrared", "gruneisen_parameter": -0.95, "slope_cm-1_per_GPa": -1.2, "kinetic_energy_and_motion": "O 87%"}, {"frequency_cm-1": 226, "symmetry": "Au", "allowed_in": "infrared", "gruneisen_parameter": 0.96, "slope_cm-1_per_GPa": 1.2, "kinetic_energy_and_motion": "Ga 75%, O 20%"}, {"frequency_cm-1": 233, "symmetry": "Au", "allowed_in": "infrared", "gruneisen_parameter": 0.64, "slope_cm-1_per_GPa": 0.9, "kinetic_energy_and_motion": "Ga 57%, O 36%"}, {"frequency_cm-1": 235, "symmetry": "Ag", "allowed_in": "Raman", "gruneisen_parameter": 0.81, "slope_cm-1_per_GPa": 1.1, "kinetic_energy_and_motion": "Ga 67%, O 26%"}, {"frequency_cm-1": 245, "symmetry": "Au", "allowed_in": "infrared", "gruneisen_parameter": 0.89, "slope_cm-1_per_GPa": 1.3, "kinetic_energy_and_motion": "Ga 79%, O 18%"}, {"frequency_cm-1": 247, "symmetry": "Ag", "allowed_in": "Raman", "gruneisen_parameter": 1.02, "slope_cm-1_per_GPa": 1.5, "kinetic_energy_and_motion": "Ga 79%, O 18%"}, {"frequency_cm-1": 248, "symmetry": "Au", "allowed_in": "infrared", "gruneisen_parameter": 0.46, "slope_cm-1_per_GPa": 0.7, "kinetic_energy_and_motion": "Ga 50%, O 45%"}, {"frequency_cm-1": 260, "symmetry": "Ag", "allowed_in": "Raman", "gruneisen_parameter": 0.37, "slope_cm-1_per_GPa": 0.6, "kinetic_energy_and_motion": "Ga 53%, O 39%"}, {"frequency_cm-1": 261, "symmetry": "Au", "allowed_in": "infrared", "gruneisen_parameter": 0.8, "slope_cm-1_per_GPa": 1.2, "kinetic_energy_and_motion": "Ga 51%, O 42%"}, {"frequency_cm-1": 264, "symmetry": "Ag", "allowed_in": "Raman", "gruneisen_parameter": 1.09, "slope_cm-1_per_GPa": 1.7, "kinetic_energy_and_motion": "O 60%, Ga 38%"}, {"frequency_cm-1": 265, "symmetry": "Au", "allowed_in": "infrared", "gruneisen_parameter": 0.93, "slope_cm-1_per_GPa": 1.4, "kinetic_energy_and_motion": "Ga 62%, O 28%"}, {"frequency_cm-1": 274, "symmetry": "Au", "allowed_in": "infrared", "gruneisen_parameter": 1.07, "slope_cm-1_per_GPa": 1.7, "kinetic_energy_and_motion": "Ga 75%, O 24%"}, {"frequency_cm-1": 274, "symmetry": "Au", "allowed_in": "infrared", "gruneisen_parameter": 0.83, "slope_cm-1_per_GPa": 1.3, "kinetic_energy_and_motion": "Ga 59%, O 36%"}, {"frequency_cm-1": 278, "symmetry": "Ag", "allowed_in": "Raman", "gruneisen_parameter": 1.36, "slope_cm-1_per_GPa": 2.2, "kinetic_energy_and_motion": "Ga 73%, O 26%"}, {"frequency_cm-1": 287, "symmetry": "Au", "allowed_in": "infrared", "gruneisen_parameter": 0.67, "slope_cm-1_per_GPa": 1.1, "kinetic_energy_and_motion": "O 50%, Ga 48%"}, {"frequency_cm-1": 292, "symmetry": "Ag", "allowed_in": "Raman", "gruneisen_parameter": 0.76, "slope_cm-1_per_GPa": 1.3, "kinetic_energy_and_motion": "Ga 56%, O 40%"}, {"frequency_cm-1": 298, "symmetry": "Ag", "allowed_in": "Raman", "gruneisen_parameter": 1.01, "slope_cm-1_per_GPa": 1.8, "kinetic_energy_and_motion": "Ga 51%, O 46%"}, {"frequency_cm-1": 298, "symmetry": "Au", "allowed_in": "infrared", "gruneisen_parameter": 1.73, "slope_cm-1_per_GPa": 3.0, "kinetic_energy_and_motion": "O 79%, Ga 19%"}, {"frequency_cm-1": 302, "symmetry": "Ag", "allowed_in": "Raman", "gruneisen_parameter": 0.98, "slope_cm-1_per_GPa": 1.7, "kinetic_energy_and_motion": "O 50%, Ga 39%"}, {"frequency_cm-1": 304, "symmetry": "Au", "allowed_in": "infrared", "gruneisen_parameter": 1.07, "slope_cm-1_per_GPa": 1.9, "kinetic_energy_and_motion": "Ga 61%, O 36%"}, {"frequency_cm-1": 310, "symmetry": "Au", "allowed_in": "infrared", "gruneisen_parameter": 1.01, "slope_cm-1_per_GPa": 1.8, "kinetic_energy_and_motion": "O 78%, Ga 21%"}, {"frequency_cm-1": 319, "symmetry": "Ag", "allowed_in": "Raman", "gruneisen_parameter": 0.79, "slope_cm-1_per_GPa": 1.5, "kinetic_energy_and_motion": "O 76%, Ga 24%"}, {"frequency_cm-1": 323, "symmetry": "Au", "allowed_in": "infrared", "gruneisen_parameter": 0.35, "slope_cm-1_per_GPa": 0.7, "kinetic_energy_and_motion": "O 74%, Ga 26%"}, {"frequency_cm-1": 323, "symmetry": "Ag", "allowed_in": "Raman", "gruneisen_parameter": 1.16, "slope_cm-1_per_GPa": 2.2, "kinetic_energy_and_motion": "O 73%, Ga 26%"}, {"frequency_cm-1": 324, "symmetry": "Ag", "allowed_in": "Raman", "gruneisen_parameter": 0.8, "slope_cm-1_per_GPa": 1.5, "kinetic_energy_and_motion": "Ga 50%, O 50%"}, {"frequency_cm-1": 336, "symmetry": "Au", "allowed_in": "infrared", "gruneisen_parameter": 1.25, "slope_cm-1_per_GPa": 2.4, "kinetic_energy_and_motion": "Ga 50%, O 45%"}, {"frequency_cm-1": 336, "symmetry": "Ag", "allowed_in": "Raman", "gruneisen_parameter": 1.65, "slope_cm-1_per_GPa": 3.2, "kinetic_energy_and_motion": "O 62%, Ga 34%"}, {"frequency_cm-1": 343, "symmetry": "Au", "allowed_in": "infrared", "gruneisen_parameter": 1.1, "slope_cm-1_per_GPa": 2.2, "kinetic_energy_and_motion": "Ga 63%, O 33%"}, {"frequency_cm-1": 345, "symmetry": "Ag", "allowed_in": "Raman", "gruneisen_parameter": 1.52, "slope_cm-1_per_GPa": 3.0, "kinetic_energy_and_motion": "O 84%, Ga 15%"}, {"frequency_cm-1": 348, "symmetry": "Au", "allowed_in": "infrared", "gruneisen_parameter": 1.58, "slope_cm-1_per_GPa": 3.2, "kinetic_energy_and_motion": "O 69%, Ga 27%"}, {"frequency_cm-1": 350, "symmetry": "Ag", "allowed_in": "Raman", "gruneisen_parameter": 1.64, "slope_cm-1_per_GPa": 3.3, "kinetic_energy_and_motion": "O 69%, Ga 25%"}, {"frequency_cm-1": 358, "symmetry": "Ag", "allowed_in": "Raman", "gruneisen_parameter": 1.04, "slope_cm-1_per_GPa": 2.1, "kinetic_energy_and_motion": "Ga 53%, O 38%"}, {"frequency_cm-1": 377, "symmetry": "Au", "allowed_in": "infrared", "gruneisen_parameter": 1.32, "slope_cm-1_per_GPa": 2.9, "kinetic_energy_and_motion": "O 78%, Ga 21%; stretches Ga–O"}, {"frequency_cm-1": 381, "symmetry": "Ag", "allowed_in": "Raman", "gruneisen_parameter": 1.38, "slope_cm-1_per_GPa": 3.0, "kinetic_energy_and_motion": "O 82%, Ga 17%; stretches Ga–O"}, {"frequency_cm-1": 391, "symmetry": "Au", "allowed_in": "infrared", "gruneisen_parameter": 1.35, "slope_cm-1_per_GPa": 3.1, "kinetic_energy_and_motion": "O 80%, Ga 20%"}, {"frequency_cm-1": 398, "symmetry": "Ag", "allowed_in": "Raman", "gruneisen_parameter": 0.5, "slope_cm-1_per_GPa": 1.1, "kinetic_energy_and_motion": "O 84%, Ga 15%"}, {"frequency_cm-1": 399, "symmetry": "Ag", "allowed_in": "Raman", "gruneisen_parameter": 1.13, "slope_cm-1_per_GPa": 2.6, "kinetic_energy_and_motion": "O 87%"}, {"frequency_cm-1": 404, "symmetry": "Ag", "allowed_in": "Raman", "gruneisen_parameter": 1.36, "slope_cm-1_per_GPa": 3.2, "kinetic_energy_and_motion": "O 92%"}, {"frequency_cm-1": 408, "symmetry": "Au", "allowed_in": "infrared", "gruneisen_parameter": 1.25, "slope_cm-1_per_GPa": 3.0, "kinetic_energy_and_motion": "O 88%"}, {"frequency_cm-1": 413, "symmetry": "Au", "allowed_in": "infrared", "gruneisen_parameter": 1.61, "slope_cm-1_per_GPa": 3.9, "kinetic_energy_and_motion": "O 89%; stretches Ga–O"}, {"frequency_cm-1": 427, "symmetry": "Au", "allowed_in": "infrared", "gruneisen_parameter": 1.37, "slope_cm-1_per_GPa": 3.4, "kinetic_energy_and_motion": "O 96%"}, {"frequency_cm-1": 432, "symmetry": "Ag", "allowed_in": "Raman", "gruneisen_parameter": 1.32, "slope_cm-1_per_GPa": 3.3, "kinetic_energy_and_motion": "O 96%"}, {"frequency_cm-1": 442, "symmetry": "Au", "allowed_in": "infrared", "gruneisen_parameter": 1.37, "slope_cm-1_per_GPa": 3.5, "kinetic_energy_and_motion": "O 91%; stretches Ga–O"}, {"frequency_cm-1": 446, "symmetry": "Ag", "allowed_in": "Raman", "gruneisen_parameter": 1.28, "slope_cm-1_per_GPa": 3.3, "kinetic_energy_and_motion": "O 94%; stretches Ga–O"}, {"frequency_cm-1": 453, "symmetry": "Au", "allowed_in": "infrared", "gruneisen_parameter": 1.09, "slope_cm-1_per_GPa": 2.9, "kinetic_energy_and_motion": "O 88%; stretches Ga–O"}, {"frequency_cm-1": 454, "symmetry": "Ag", "allowed_in": "Raman", "gruneisen_parameter": 1.28, "slope_cm-1_per_GPa": 3.4, "kinetic_energy_and_motion": "O 88%"}, {"frequency_cm-1": 456, "symmetry": "Au", "allowed_in": "infrared", "gruneisen_parameter": 1.32, "slope_cm-1_per_GPa": 3.5, "kinetic_energy_and_motion": "O 92%"}, {"frequency_cm-1": 464, "symmetry": "Ag", "allowed_in": "Raman", "gruneisen_parameter": 1.19, "slope_cm-1_per_GPa": 3.2, "kinetic_energy_and_motion": "O 93%"}, {"frequency_cm-1": 477, "symmetry": "Ag", "allowed_in": "Raman", "gruneisen_parameter": 1.21, "slope_cm-1_per_GPa": 3.4, "kinetic_energy_and_motion": "O 89%; stretches Ga–O"}, {"frequency_cm-1": 503, "symmetry": "Ag", "allowed_in": "Raman", "gruneisen_parameter": 1.36, "slope_cm-1_per_GPa": 4.0, "kinetic_energy_and_motion": "O 90%; stretches Ga–O"}, {"frequency_cm-1": 512, "symmetry": "Au", "allowed_in": "infrared", "gruneisen_parameter": 1.32, "slope_cm-1_per_GPa": 3.9, "kinetic_energy_and_motion": "O 92%; stretches Ga–O"}, {"frequency_cm-1": 523, "symmetry": "Au", "allowed_in": "infrared", "gruneisen_parameter": 1.21, "slope_cm-1_per_GPa": 3.7, "kinetic_energy_and_motion": "O 91%"}, {"frequency_cm-1": 536, "symmetry": "Au", "allowed_in": "infrared", "gruneisen_parameter": 1.31, "slope_cm-1_per_GPa": 4.1, "kinetic_energy_and_motion": "O 92%; stretches Ga–O"}, {"frequency_cm-1": 546, "symmetry": "Ag", "allowed_in": "Raman", "gruneisen_parameter": 1.11, "slope_cm-1_per_GPa": 3.5, "kinetic_energy_and_motion": "O 94%; stretches Ga–O"}, {"frequency_cm-1": 566, "symmetry": "Au", "allowed_in": "infrared", "gruneisen_parameter": 1.92, "slope_cm-1_per_GPa": 6.3, "kinetic_energy_and_motion": "O 87%; stretches Ga–O"}, {"frequency_cm-1": 568, "symmetry": "Ag", "allowed_in": "Raman", "gruneisen_parameter": 1.31, "slope_cm-1_per_GPa": 4.3, "kinetic_energy_and_motion": "O 94%; stretches Ga–O"}, {"frequency_cm-1": 579, "symmetry": "Ag", "allowed_in": "Raman", "gruneisen_parameter": 1.33, "slope_cm-1_per_GPa": 4.5, "kinetic_energy_and_motion": "O 93%; stretches Ga–O"}, {"frequency_cm-1": 586, "symmetry": "Au", "allowed_in": "infrared", "gruneisen_parameter": 1.54, "slope_cm-1_per_GPa": 5.2, "kinetic_energy_and_motion": "O 90%; stretches Ga–O"}, {"frequency_cm-1": 594, "symmetry": "Au", "allowed_in": "infrared", "gruneisen_parameter": 1.44, "slope_cm-1_per_GPa": 5.0, "kinetic_energy_and_motion": "O 90%; stretches Ga–O"}, {"frequency_cm-1": 598, "symmetry": "Ag", "allowed_in": "Raman", "gruneisen_parameter": 1.52, "slope_cm-1_per_GPa": 5.3, "kinetic_energy_and_motion": "O 89%; stretches Ga–O"}, {"frequency_cm-1": 603, "symmetry": "Ag", "allowed_in": "Raman", "gruneisen_parameter": 1.6, "slope_cm-1_per_GPa": 5.6, "kinetic_energy_and_motion": "O 89%; stretches Ga–O"}, {"frequency_cm-1": 604, "symmetry": "Au", "allowed_in": "infrared", "gruneisen_parameter": 1.69, "slope_cm-1_per_GPa": 5.9, "kinetic_energy_and_motion": "O 89%; stretches Ga–O"}, {"frequency_cm-1": 608, "symmetry": "Ag", "allowed_in": "Raman", "gruneisen_parameter": 1.49, "slope_cm-1_per_GPa": 5.2, "kinetic_energy_and_motion": "O 90%; stretches Ga–O"}, {"frequency_cm-1": 616, "symmetry": "Ag", "allowed_in": "Raman", "gruneisen_parameter": 1.46, "slope_cm-1_per_GPa": 5.2, "kinetic_energy_and_motion": "O 89%; stretches Ga–O"}, {"frequency_cm-1": 634, "symmetry": "Ag", "allowed_in": "Raman", "gruneisen_parameter": 1.01, "slope_cm-1_per_GPa": 3.7, "kinetic_energy_and_motion": "O 86%; stretches Ga–O"}, {"frequency_cm-1": 642, "symmetry": "Au", "allowed_in": "infrared", "gruneisen_parameter": 1.25, "slope_cm-1_per_GPa": 4.7, "kinetic_energy_and_motion": "O 95%; stretches Ga–O"}, {"frequency_cm-1": 646, "symmetry": "Au", "allowed_in": "infrared", "gruneisen_parameter": 1.09, "slope_cm-1_per_GPa": 4.1, "kinetic_energy_and_motion": "O 89%; stretches Ga–O"}, {"frequency_cm-1": 648, "symmetry": "Ag", "allowed_in": "Raman", "gruneisen_parameter": 1.44, "slope_cm-1_per_GPa": 5.4, "kinetic_energy_and_motion": "O 91%; stretches Ga–O"}, {"frequency_cm-1": 649, "symmetry": "Ag", "allowed_in": "Raman", "gruneisen_parameter": 1.31, "slope_cm-1_per_GPa": 4.9, "kinetic_energy_and_motion": "O 93%; stretches Ga–O"}, {"frequency_cm-1": 649, "symmetry": "Au", "allowed_in": "infrared", "gruneisen_parameter": 1.25, "slope_cm-1_per_GPa": 4.7, "kinetic_energy_and_motion": "O 93%; stretches Ga–O"}, {"frequency_cm-1": 660, "symmetry": "Au", "allowed_in": "infrared", "gruneisen_parameter": 1.32, "slope_cm-1_per_GPa": 5.0, "kinetic_energy_and_motion": "O 94%; stretches Ga–O"}, {"frequency_cm-1": 662, "symmetry": "Ag", "allowed_in": "Raman", "gruneisen_parameter": 1.39, "slope_cm-1_per_GPa": 5.3, "kinetic_energy_and_motion": "O 94%; stretches Ga–O"}, {"frequency_cm-1": 668, "symmetry": "Au", "allowed_in": "infrared", "gruneisen_parameter": 1.31, "slope_cm-1_per_GPa": 5.1, "kinetic_energy_and_motion": "O 95%; stretches Ga–O"}, {"frequency_cm-1": 668, "symmetry": "Ag", "allowed_in": "Raman", "gruneisen_parameter": 1.21, "slope_cm-1_per_GPa": 4.7, "kinetic_energy_and_motion": "O 92%; stretches Ga–O"}, {"frequency_cm-1": 687, "symmetry": "Au", "allowed_in": "infrared", "gruneisen_parameter": 1.24, "slope_cm-1_per_GPa": 4.9, "kinetic_energy_and_motion": "O 93%; stretches Ga–O"}, {"frequency_cm-1": 687, "symmetry": "Ag", "allowed_in": "Raman", "gruneisen_parameter": 1.36, "slope_cm-1_per_GPa": 5.4, "kinetic_energy_and_motion": "O 93%; stretches Ga–O"}, {"frequency_cm-1": 698, "symmetry": "Au", "allowed_in": "infrared", "gruneisen_parameter": 0.98, "slope_cm-1_per_GPa": 4.0, "kinetic_energy_and_motion": "O 93%; stretches Ga–O"}, {"frequency_cm-1": 703, "symmetry": "Au", "allowed_in": "infrared", "gruneisen_parameter": 1.26, "slope_cm-1_per_GPa": 5.1, "kinetic_energy_and_motion": "O 93%; stretches Ga–O"}, {"frequency_cm-1": 716, "symmetry": "Ag", "allowed_in": "Raman", "gruneisen_parameter": 0.94, "slope_cm-1_per_GPa": 3.9, "kinetic_energy_and_motion": "O 95%; stretches Ga–O"}, {"frequency_cm-1": 723, "symmetry": "Ag", "allowed_in": "Raman", "gruneisen_parameter": 1.03, "slope_cm-1_per_GPa": 4.3, "kinetic_energy_and_motion": "O 92%; stretches Ga–O"}, {"frequency_cm-1": 726, "symmetry": "Au", "allowed_in": "infrared", "gruneisen_parameter": 1.1, "slope_cm-1_per_GPa": 4.6, "kinetic_energy_and_motion": "O 95%; stretches Ga–O"}, {"frequency_cm-1": 731, "symmetry": "Au", "allowed_in": "infrared", "gruneisen_parameter": 0.98, "slope_cm-1_per_GPa": 4.1, "kinetic_energy_and_motion": "O 95%; stretches Ga–O"}, {"frequency_cm-1": 734, "symmetry": "Ag", "allowed_in": "Raman", "gruneisen_parameter": 0.98, "slope_cm-1_per_GPa": 4.2, "kinetic_energy_and_motion": "O 97%; stretches Ga–O"}, {"frequency_cm-1": 746, "symmetry": "Au", "allowed_in": "infrared", "gruneisen_parameter": 1.17, "slope_cm-1_per_GPa": 5.0, "kinetic_energy_and_motion": "O 94%; stretches Ga–O"}, {"frequency_cm-1": 750, "symmetry": "Au", "allowed_in": "infrared", "gruneisen_parameter": 0.93, "slope_cm-1_per_GPa": 4.0, "kinetic_energy_and_motion": "O 92%; stretches Ga–O"}, {"frequency_cm-1": 752, "symmetry": "Ag", "allowed_in": "Raman", "gruneisen_parameter": 1.14, "slope_cm-1_per_GPa": 5.0, "kinetic_energy_and_motion": "O 95%; stretches Ga–O"}, {"frequency_cm-1": 760, "symmetry": "Ag", "allowed_in": "Raman", "gruneisen_parameter": 1.17, "slope_cm-1_per_GPa": 5.2, "kinetic_energy_and_motion": "O 93%; stretches Ga–O"}], "bulk_modulus_GPa": 173, "percent_change_of_axes_for_1_percent_of_volume": {"a": 0.37, "b": 0.39, "c": 0.27}}, "structure": {"cell": {"a": 7.648, "b": 7.747, "c": 8.508, "alpha": 72.23, "beta": 75.52, "gamma": 67.08}, "sites": [["In", "2i", 0.0227, 0.2895, 0.2882], ["Ga", "2i", 0.0923, 0.0959, 0.7071], ["Ga", "2i", 0.1645, 0.6662, 0.0469], ["Ga", "2i", 0.2274, 0.4593, 0.4589], ["Ga", "2i", 0.2801, 0.0402, 0.0355], ["Ga", "2i", 0.3498, 0.8414, 0.4509], ["Ga", "2i", 0.4175, 0.4071, 0.7948], ["Ga", "2i", 0.4774, 0.2107, 0.2099], ["O", "2i", 0.0352, 0.3173, 0.536], ["O", "2i", 0.0561, 0.2724, 0.0384], ["O", "2i", 0.1259, 0.8711, 0.1334], ["O", "2i", 0.1369, 0.8988, 0.6093], ["O", "2i", 0.2163, 0.4606, 0.6877], ["O", "2i", 0.2259, 0.4456, 0.2201], ["O", "2i", 0.3023, 0.0197, 0.8104], ["O", "2i", 0.3021, 0.0537, 0.2687], ["O", "2i", 0.3708, 0.6182, 0.8786], ["O", "2i", 0.3724, 0.6361, 0.3702], ["O", "2i", 0.4452, 0.2248, 0.4411], ["O", "2i", 0.4649, 0.1912, 0.973]], "relaxed_in": "r²SCAN", "starting_structure": "an ordered model of a disordered alloy, made by putting other elements into a structure from the Materials Project or the Crystallography Open Database and relaxing it with the learned potential PET-OMat"}, "ground_state": {"method": "r²SCAN", "program": "dft", "energy_above_hull_meV_per_atom": 7, "magnetic_order": "none"}, "notes_on_the_results": {"notes": ["A separate calculation of its harmonic spectrum, by frozen waves, found no imaginary mode at its own wavevectors."]}, "run_times": {"this_property": ["r²SCAN relaxation in a fixed cell, 9 runs (40 atoms, 100 k-points): from 35 s (1 step) to 87 s (5 steps) on 16 vCPUs (AMD EPYC), summing to 9.5 min.", "r²SCAN DFPT Γ-point phonons with their ground state, 3 runs (40 atoms, 48 k-points): 4.1 to 4.9 min each on 16 vCPUs (AMD EPYC), summing to 13 min.", "Together these used 6.1 vCPU-hours."]}}